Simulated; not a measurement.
{"formula": "Sr2Rh3ZnSb4", "space_group": "P-4m2", "property": "Mössbauer parameters", "of": {"nucleus": "121Sb"}, "method": {"name": "r²SCAN", "program": "dft", "known_error": "In our tests its isomer shifts missed 16 measured ones by 0.5 mm/s on average, and its quadrupole couplings missed 83 measured ones of various elements, three of them Sb's, by 10% in the median."}, "notes": ["The parameters are for atoms at rest. Velocities are for the γ ray of 37.13 keV. The coupling is eQVzz, for the ground level's tabulated quadrupole moment Q of −543 mb (Stone, IAEA, INDC(NDS)-0833, 2021). A site's number counts its element's sites in the structure's order.", "The isomer shift is against InSb, from the density at the nucleus by a straight line that is fitted to the measured shifts of 16 sites. In our tests that line put InSb itself at +0.47 mm/s, and not at zero. How well it ranks similar crystals hasn't been tested.", "Spin–orbit coupling is left out, which can move the gradients at and beside Sb. In our tests it moved some heavy elements' by next to nothing, and Bi's in Bi₂Se₃ by over half.", "Where the asymmetry is near 1, the signs and Vzz's axis say little."], "structure": {"cell": {"a": 4.596, "c": 10.696}, "sites": [["Sr", "2g", 0, 0.5, 0.2497], ["Rh", "1a", 0, 0, 0], ["Rh", "2g", 0, 0.5, 0.6181], ["Zn", "1b", 0.5, 0.5, 0], ["Sb", "1c", 0.5, 0.5, 0.5], ["Sb", "1d", 0, 0, 0.5], ["Sb", "2g", 0, 0.5, 0.8647]], "relaxed_in": "r²SCAN", "starting_structure": "a calculated one from the Alexandria database"}, "values": {"sites": {"Sb1": {"isomer_shift_mm_per_s": 1.26, "quadrupole_coupling_mm_per_s": 7.83, "Vzz_1e21_V_per_m2": -17.9, "asymmetry": 0, "Vzz_axis": "along c"}, "Sb2": {"isomer_shift_mm_per_s": 1.29, "quadrupole_coupling_mm_per_s": 6.94, "Vzz_1e21_V_per_m2": -15.8, "asymmetry": 0, "Vzz_axis": "along c"}, "Sb3": {"isomer_shift_mm_per_s": 1.49, "quadrupole_coupling_mm_per_s": 1.99, "Vzz_1e21_V_per_m2": -4.55, "asymmetry": 0.96, "Vzz_axis": "at right angles to c"}}, "mean_isomer_shift_mm_per_s": 1.38}, "ground_state": {"method": "r²SCAN", "program": "dft", "energy_above_hull_meV_per_atom": 73, "magnetic_order": "none"}, "notes_on_the_results": {"notes": ["By Löwdin's projections, Sb1's valence shell holds 1.50 s and 3.31 p electrons, of which the p orbital along the axis of Vzz holds 1.26 electrons, and the two across it 1.02 each on average; Sb2's valence shell holds 1.51 s and 3.33 p electrons, of which the p orbital along the axis of Vzz holds 1.25 electrons, and the two across it 1.04 each on average; Sb3's valence shell holds 1.54 s and 3.74 p electrons, of which the p orbital along the axis of Vzz holds 1.23 electrons, and the two across it 1.26 each on average. These counts move charge from anions to cations, so they compare only between sites with like neighbours, and to about 0.03 electron. In our tests such counts followed large changes of a gradient, but not always those of about 10%. In a few test crystals an s electron was worth about −19 mm/s of shift, and a p electron +1."]}, "run_times": {"this_property": ["r²SCAN single point with electric field gradients (10 atoms, 1,690 k-points): 20 s on 16 vCPUs (AMD EPYC).", "r²SCAN single point with electric field gradients (10 atoms, 784 k-points): 34 s on 4 vCPUs (AMD EPYC).", "r²SCAN single point (10 atoms, 384 k-points): 30 s on 4 vCPUs (AMD EPYC).", "Together these used 9.6 vCPU-minutes."]}}